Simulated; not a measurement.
{"formula": "Na3Cd2RuO6", "space_group": "C2/m", "property": "band gap", "method": {"name": "HSE06, without phonons or spin–orbit coupling", "program": "dft", "known_error": "In our one test on a magnet of a 4d or 5d metal HSE06's gap was about 2 eV wider than the measured one, and in 44 magnetic insulators of 3d metals it missed by 0.7 eV on average."}, "notes": ["Whether the gap is direct is judged in the zone of the magnetic cell, which is twice as large as the crystal's primitive cell and folds its bands.", "Excitations within a partly filled d shell can absorb light far below this gap.", "The remaining notes are on the crystal's structure and ground state.", "r²SCAN can choose the wrong magnetic order, or give one to a crystal that really has none."], "caution": "The crystal's structure or ground state is in some doubt; see the notes after the results.", "structure": {"cell": {"a": 5.658, "b": 9.763, "c": 5.675, "beta": 109.98}, "sites": [["Na", "2a", 0, 0, 0], ["Na", "4g", 0, 0.3337, 0], ["Cd", "4h", 0, 0.1671, 0.5], ["Ru", "2d", 0, 0.5, 0.5], ["O", "4i", 0.2821, 0, 0.707], ["O", "8j", 0.2162, 0.3552, 0.7158]], "relaxed_in": "r²SCAN", "starting_structure": "a calculated one, made by putting other elements into a structure from the Materials Project or the Crystallography Open Database and relaxing it with the learned potential PET-OMat"}, "values": {"band_gap_eV": 2.52, "gap_type": "direct", "least_direct_gap_eV": 2.52}, "ground_state": {"method": "r²SCAN", "program": "dft", "energy_above_hull_meV_per_atom": 12, "band_gap_eV": 1.33, "magnetic_order": "antiferromagnetic"}, "notes_on_the_results": {"notes": ["The remaining notes are on the crystal's structure and ground state.", "A non-collinear magnetic order, of which none was calculated, is likely to be lower.", "The ground state leaves out spin–orbit coupling, which is strong on Ru, and can change or remove the moments, and with them the order and any gap."]}, "run_times": {"this_property": ["HSE06 single point with band energies (24 atoms, 32 k-points, bands at 7 k-points, spin-polarised): 1.9 min on 16 vCPUs (Intel Xeon)."]}}